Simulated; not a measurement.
{"formula": "NiCr2GeO6", "space_group": "R3", "property": "electric field gradients and quadrupole couplings", "method": {"name": "r²SCAN+U (U = 2.4 eV on Ni and 1 eV on Cr)", "program": "our DFT code", "known_error": "In our tests on 74 crystals, none a known magnet or with a U, 83 quadrupole couplings lay typically 10% from the measured ones, but small ones can be far off, and in four salts with nearly degenerate d orbitals Fe's Mössbauer splittings were mostly 1.6 to 3 times too large."}, "notes": ["The gradients are for atoms at rest. Vzz is the tensor's principal value of largest size. A coupling is the size of eQVzz/h, for the isotope's tabulated quadrupole moment Q (Stone, IAEA, INDC(NDS)-0833, 2021). A site's number counts its element's sites in the structure's order.", "The gradient at Ni is less sure than the known error says. In our repeats of gradients over 0.3 × 10²¹ V/m² that passed our other checks, our DFT code's and VASP's sizes differed by over a quarter at 17 of 48 sites of Ni and 12 of 44 of Ir, against 4% of all others.", "The gradients are those of the magnetic state, whose order, uneven filling of the orbitals or slight distortion can give a site a gradient or an asymmetry that the structure's symmetry forbids. Where it makes a site's atoms differ, the largest is given. An NQR line leaves out the hyperfine field of that order, which would split it.", "The remaining notes are on the crystal's structure and ground state.", "In our tests on oxides, the gap in r²SCAN with a U missed measured ones by 0.5 eV on average, and was about as often too wide as too narrow.", "r²SCAN+U can choose the wrong magnetic order, or give one to a crystal that really has none."], "caution": "Some of these results are doubtful; see the notes after them.", "values": {"sites": {"Ni": {"Vzz_1e21_V_per_m2": 0.4, "asymmetry": 0.0, "isotope": "61Ni", "quadrupole_coupling_size_MHz": 1.57, "highest_NQR_line_MHz": 0.784}, "Cr1": {"Vzz_1e21_V_per_m2": 0.79, "asymmetry": 0.0, "isotope": "53Cr", "quadrupole_coupling_size_MHz": 2.87, "highest_NQR_line_MHz": 1.43}, "Cr2": {"Vzz_1e21_V_per_m2": -0.12, "asymmetry": 0.0, "isotope": "53Cr", "quadrupole_coupling_size_MHz": 0.435, "highest_NQR_line_MHz": 0.218}, "Ge": {"Vzz_1e21_V_per_m2": 1.81, "asymmetry": 0.0, "isotope": "73Ge", "quadrupole_coupling_size_MHz": 8.6, "highest_NQR_line_MHz": 1.43}, "O1": {"Vzz_1e21_V_per_m2": -6.51, "asymmetry": 1.0, "isotope": "17O", "quadrupole_coupling_size_MHz": 4.03, "highest_NQR_line_MHz": 1.07}, "O2": {"Vzz_1e21_V_per_m2": -4.78, "asymmetry": 0.32, "Vzz_axis": "at 72° to its shortest bond (to Cr)", "isotope": "17O", "quadrupole_coupling_size_MHz": 2.96, "highest_NQR_line_MHz": 0.871}}}, "structure": {"cell": {"a": 4.976, "c": 13.542}, "sites": [["Ni", "3a", 0, 0, 0], ["Cr", "3a", 0, 0, 0.2026], ["Cr", "3a", 0, 0, 0.704], ["Ge", "3a", 0, 0, 0.505], ["O", "9b", 0.0104, 0.357, 0.7755], ["O", "9b", 0.045, 0.6753, 0.2689]], "relaxed_in": "r²SCAN+U (U = 2.4 eV on Ni and 1 eV on Cr)", "starting_structure": "a calculated one from the Alexandria database"}, "ground_state": {"method": "r²SCAN+U", "program": "our DFT code", "energy_above_hull_meV_per_atom": 25, "magnetic_order": "ferrimagnetic"}, "notes_on_the_results": {"notes": ["By Löwdin's projections, O1's p orbital along the axis of Vzz holds 1.80 electrons, and the two across it 1.64 each on average; O2's p orbital along the axis of Vzz holds 1.77 electrons, and the two across it 1.66 each on average. These counts move charge from anions to cations, so they compare only between sites with like neighbours, and to about 0.03 electron. In our tests an imbalance of under 0.2 electron followed the gradient poorly.", "Where the asymmetry is near 1, Vzz's sign and axis say little."]}, "run_times": {"this_property": ["Our DFT code, r²SCAN+U single point with electric field gradients (10 atoms, 432 k-points, spin-polarised): 77 s on 4 vCPUs (AMD EPYC).", "Our DFT code, r²SCAN+U single point (10 atoms, 432 k-points, spin-polarised): 86 s on 4 vCPUs (AMD EPYC).", "Together these used 11 vCPU-minutes."]}}